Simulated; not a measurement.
{"formula": "Y2MgCu2", "space_group": "P4/mbm", "property": "optical response and colour of a metal", "method": {"name": "r²SCAN", "program": "dft", "known_error": "In our tests on 21 metals, its reflectance near 633 nm missed the measured one by 4 percentage points in the median, but by 19 to 28 in copper, TiN and AuAl₂, and in an earlier test by 38 in VN."}, "notes": ["The spectrum is that of independent particles, without local fields or spin–orbit coupling. The free electrons' damping isn't calculated, but taken as 0.1 eV. The transitions between bands are smeared by 0.1 eV, and their lifetimes, which would smooth peaks and dips, are left out.", "A reflectance is a flat surface's at normal incidence, and the colour is that of its mirror reflection in daylight. They and ε are means over polarisations. The film is free-standing and has that mean ε, and the sunlight is AM1.5G. The sphere is far smaller than the wavelength, and a value for a range is a mean over photon energy. The dip is the lowest clear local minimum from 390 to 750 nm, and its place is only rough.", "r²SCAN puts the filled d bands of Cu too high, so any transitions from them begin too low, in a true metal by some tenths of an eV.", "The lowest plasmon is taken as the first energy at which ε₁ rises through zero with an ε₂ under 2, or under 5 if that zero is sharp. The strongest peak of energy loss can lie far higher. Over 8 eV ε₁ often grazes zero, so the plasmon can be many eV wide, and another zero could have counted. Its energy hasn't been tested against measurement."], "values": {"unscreened_plasma_energy_of_free_electrons_eV": 3.97, "polarisation_of_plasmon_and_onset": "none, as they are those of the mean ε", "lowest_plasmon_eV": 12.62, "interband_onset_eV": null, "reflectance_percent": {"450 nm": 52, "550 nm": 54, "633 nm": 55, "650 nm": 57}, "permittivity_at_633_nm": {"ε1": -4.4, "ε2": 12}, "dip_in_reflectance": {"wavelength_nm": 500, "reflectance_percent": 49}, "interband_ε2": {"0.5 eV": 81, "0.75 eV": 50, "1 eV": 35, "1.25 eV": 25, "1.5 eV": 15, "2 eV": 12, "3 eV": 9.8, "5 eV": 5.8}, "plasmonic_quality_−ε1/ε2_at_633_nm": 0.38, "colour_CIELAB": {"L*": 78, "a*": 3, "b*": 2, "C*": 4}, "sunlight_absorbed_by_an_opaque_piece_percent": 35, "daylight_through_a_10_nm_film_percent": 36, "width_of_hyperbolic_range_eV": 0.0, "absorption_of_a_small_sphere_in_water_um2_per_um3": {"400 to 700 nm": 25, "700 to 1350 nm": 5.5}, "mean_interband_ε2_from_800_to_2500_nm": 37}, "structure": {"cell": {"a": 7.645, "c": 3.692}, "sites": [["Y", "4g", 0.1705, 0.6705, 0], ["Mg", "2b", 0, 0, 0.5], ["Cu", "4h", 0.3789, 0.8789, 0.5]], "relaxed_in": "r²SCAN", "starting_structure": "a measured one from the Crystallography Open Database"}, "ground_state": {"method": "r²SCAN", "program": "dft", "energy_above_hull_meV_per_atom": 0, "magnetic_order": "none"}, "notes_on_the_results": {"notes": ["The free electrons' plasma energy is 3.97 eV (3.9 across c and 4.1 along c). The mean ε₁ first rises through zero at 4.74 eV, but with an ε₂ of 4.5 that is too damped to count as a plasmon. With such a loss a zero counts only if its width is under a fifth of its energy, and this one's is 1.86 eV. The lowest zero that is sharp, or has little loss, is the plasmon at 12.62 eV.", "Up to 8 eV, the mean ε₂ of the transitions between bands has a local peak of 6.3 at 5.2 eV. It is already over 1 at 0.3 eV, the lowest energy that is looked at, so no onset is given. A clear window, in which it stays under 1 just above the plasmon, is looked for only where the plasmon lies under 5 eV.", "At 633 nm, depending on the polarisation, it reflects 54% across c and 58% along c, a contrast of 4 points.", "Between 0.5 and 5 eV, a small sphere of it in water absorbs with its most prominent peak at 4.40 eV, where its cross-section for each volume is 79 μm² per μm³ and ε is −2.3 + 4.7i for the polarisation that absorbs most. The sphere's plasmon needs ε₁ near −3.5 and a small ε₂.", "From 2.41 eV to 2.88 eV, ε₁ is negative for one polarisation and positive for another, and that is the widest of several such stretches. But to count as hyperbolic it has to be larger in size than ε₂ in both, and no such range is 0.05 eV wide. Within that stretch it comes nearest at 2.60 eV, where ε is −4.6 + 10i across c and 1.8 + 10i along c."]}, "run_times": {"this_property": ["r²SCAN single point with independent-particle optics (10 atoms, 256 k-points, 82 empty bands): 12 min on 4 vCPUs (AMD EPYC)."]}}